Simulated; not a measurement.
{"formula": "YAuSi", "space_group": "P6_3/mmc", "property": "plasma frequency and Fermi velocity", "method": {"name": "r²SCAN", "program": "The DFT code and BoltzTraP2 26.3.1", "known_error": "In our tests on 28 metals, its plasma frequencies missed the measured ones by 13% in the median and were mostly too high, most of all in the magnets Fe and FeSn, at 1.7 and 2.6 times the measured."}, "notes": ["BoltzTraP2 interpolated the bands from 2112 irreducible k-points. The sums over the Fermi surface are at 300 K, without spin–orbit coupling. The plasma frequency is Drude's, unscreened. All electrons are taken to have one mean free path λ, which isn't calculated. Correlations that make electrons heavier are left out.", "The remaining notes are on the crystal's structure and ground state.", "A measured crystal that otherwise matches it is reported with a distortion to a lower symmetry, which the calculated one lacks."], "values": {"plasma_frequency_eV": 3.57, "rms_fermi_velocity_1e5_m_per_s": 4.65, "resistivity_times_mean_free_path_1e-16_ohm_m2": 21.2, "lowest_plasma_frequency_eV": 3.05, "highest_plasma_frequency_eV": 3.8, "resistivity_times_mean_free_path_along_best_axis_1e-16_ohm_m2": 20.5, "resistivity_times_mean_free_path_along_worst_axis_1e-16_ohm_m2": 21.6}, "structure": {"cell": {"a": 4.248, "c": 7.941}, "sites": [["Y", "2a", 0, 0, 0], ["Au", "2c", "1/3", "2/3", 0.25], ["Si", "2d", "1/3", "2/3", 0.75]], "relaxed_in": "r²SCAN", "starting_structure": "a calculated one from the Open Quantum Materials Database"}, "ground_state": {"method": "r²SCAN", "program": "dft", "energy_above_hull_meV_per_atom": 0, "magnetic_order": "none"}, "notes_on_the_results": {"notes": ["The plasma frequency is 3.80 eV in the ab plane and 3.05 along c, with a root mean square of 3.57. On their own k-mesh, these sums have 0.47 states per eV and atom at the Fermi level.", "The resistivity times λ is 21.6 × 10⁻¹⁶ Ω m² in the ab plane and 20.5 along c, with a harmonic mean of 21.2."]}, "run_times": {"this_property": ["r²SCAN single point with band energies, 2 runs (6 atoms, 405 k-points): 9 s (bands at 64 k-points) and 10 s (bands at 150 k-points) on 4 vCPUs (AMD EPYC).", "r²SCAN single point with band energies, 8 runs (6 atoms, 405 k-points): from 6 s (bands at 364 k-points) to 13 s (bands at 1,056 k-points) on 16 vCPUs (AMD EPYC), summing to 72 s.", "BoltzTraP2, band interpolation and Boltzmann transport, 5 runs (6 atoms, 7 bands): from 10 s (64 irreducible k-points) to 42 s (2,112 irreducible k-points) on 4 vCPUs (AMD EPYC), summing to 90 s.", "Together these used 26 vCPU-minutes."]}}